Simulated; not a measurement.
{"formula": "Sr2V0.467Rh0.533O4", "space_group": "I4/mmm", "property": "random alloy", "of": {"alloy": "Sr2V1-xRhxO4", "x": 0.533}, "method": {"name": "r²SCAN+U (U = 1 eV on V) on a special quasirandom cell of 105 atoms, at 0 K and without the entropy of mixing", "program": "The DFT code, and icet 4.0 for the arrangement", "known_error": "We have no test on such alloys, and in our tests on eight alloys of two metals, the mixing energy missed the measured or fitted one by 17 meV per atom on average, and by 48 in Cu–Au."}, "notes": ["In our tests on small cells of metals, the k-points left errors of up to 4 meV per atom in the mixing energy. That couldn't be checked here, and the error may be larger.", "In our tests two codes' mixing energies differed by up to 1.3 meV per atom, which here would be 0.04 eV in the interaction parameter.", "r²SCAN+U can choose the wrong magnetic order for an end member, or give one to a crystal that really has none.", "Spin–orbit coupling is left out, though it is strong on Rh, and can change or remove the moments, and with them the order and any gap.", "The cell has only 15 shared sites, so it is a rough stand-in for a random alloy.", "The distances are means over each shared site's 6 nearest atoms.", "The formation energy is relative to fcc Sr (ferromagnetic in r²SCAN, unlike the real metal; the moments lower it by about 8 meV per atom), fcc Rh, V's fitted energy and O₂'s fitted energy.", "Our list of phases has no other structure of this formula, so none was compared."], "caution": "Some of these results are doubtful; see the notes after them.", "structure": {"cell": {"a": 3.851, "c": 12.626}, "sites": [["Sr", "4e", 0, 0, 0.355], [{"V": 0.467, "Rh": 0.533}, "2a", 0, 0, 0], ["O", "4c", 0, 0.5, 0], ["O", "4e", 0, 0, 0.159]], "relaxed_in": "r²SCAN+U", "starting_structure": "one between the relaxed Sr2VO4 and Sr2RhO4, both begun in the structure of Sr2VO4, which is a measured one from the Crystallography Open Database"}, "values": {"mixing_energy_meV_per_atom": -37.7, "interaction_parameter_eV_per_shared_site": -1.059, "formation_energy_eV_per_atom": -2.664, "net_spin_moment_μB_per_atom": 0.03, "mean_sizes_of_spin_moments_in_atomic_spheres_μB": {"Rh": 0.13, "V": 0.1}, "density_g_per_cm3": 5.64, "volume_Å3_per_atom": 13.38, "volume_above_vegards_law_percent": -1.0, "mean_nearest_neighbour_distances_Å": {"V–O": 1.89, "Rh–O": 2.01}}, "ground_state": {"method": "r²SCAN+U", "program": "dft", "energy_above_hull_meV_per_atom": 34}, "notes_on_the_results": {"notes": ["The cell has no gap in r²SCAN+U, so HSE06 wasn't run.", "By a learned potential, Sr2RhO4 would distort in this structure and gain 15 meV per atom. Its energy and volume leave that out, while the alloy's cell was free to distort, so the mixing energy may be too low, and the departure from Vegard's law may be the distortion's.", "Among measured and predicted phases the hull is of Sr4RhO6 (R-3c), Sr3V2O8 (R-3m), Sr6Rh5O15 (R32) and Rh, and lies 72 meV per atom below the end members in this structure, from which the mixing energy is taken.", "The cell's spins were started in the ferromagnetic order that was found for Sr2RhO4, with its ions' orbitals filled as in the end members. Another cell, which was started in Sr2VO4's order, gave a mixing energy of −35.2 meV per atom, at x = 0.5. No other start was tried, so a lower state may exist, and a real alloy's spins may be disordered. The mixing energy is taken from each end member's own lowest state, which for Sr2VO4 is antiferromagnetic.", "The cell comes out as a metal with its U, which suits insulators: a U favours moments, and an order of charges or orbitals that would open a gap can be missed.", "A U can give moments to a compound with one d electron that really has none, as it does the metal SrVO₃, and VO₂, whose ions really pair. An end member here has similarly small moments, so the alloy's values may share that doubt.", "The structure is the supercell's average, in Sr2VO4's symmetry, and the atoms lie up to 0.27 Å from its sites. A learned potential took the relaxation's first steps, and DFT finished it."]}, "run_times": {"this_property": ["r²SCAN+U single point, 18 runs: from 4 s (14 atoms, 36 k-points, spin-polarised, light settings) to 1.7 min (7 atoms, 100 k-points, spin-polarised) on 4 vCPUs, summing to 6.1 min.", "r²SCAN+U single point, 5 runs (14 atoms, spin-polarised): from 8 s (144 k-points, light settings) to 76 s (256 k-points) on 16 vCPUs (AMD EPYC), summing to 2.5 min.", "r²SCAN+U single point, 2 runs (80 k-points, spin-polarised): 44 min (112 atoms) and 56 min (105 atoms) on 32 vCPUs.", "r²SCAN+U search for the lowest filling of the orbitals, 5 runs (spin-polarised, light settings): from 6 s to 3.7 min (both of those: 14 atoms, 3×3×3 k-mesh) on 4 vCPUs (AMD EPYC), summing to 6.1 min.", "r²SCAN+U relaxation (7 atoms, 243 k-points, spin-polarised, 7 steps): 40 s on 4 vCPUs (AMD EPYC).", "r²SCAN+U relaxation, 5 runs (14 atoms, spin-polarised): from 20 s (120 k-points, 3 steps) to 18 min (120 k-points, 17 steps) on 16 vCPUs (AMD EPYC), summing to 21 min.", "r²SCAN+U relaxation, 2 runs (spin-polarised): 51 min (112 atoms, 48 k-points, 5 steps) and 68 min (105 atoms, 36 k-points, 7 steps) on 32 vCPUs (AMD EPYC).", "r²SCAN+U relaxation, with its SCF unconverged (14 atoms, 120 k-points, spin-polarised, 5 steps): 1.9 min on 16 vCPUs (AMD EPYC).", "r²SCAN+U single point with band energies, 3 runs (14 atoms, 200 k-points, spin-polarised): from 14 s (bands at 128 k-points) to 18 s (bands at 37 k-points) on 16 vCPUs (AMD EPYC), summing to 47 s.", "r²SCAN+U single point with band energies, 2 runs (105 atoms, 80 k-points, spin-polarised): 49 min (bands at 145 k-points) and 1.8 h (bands at 60 k-points) on 32 vCPUs.", "The learned potential PET-MAD, first guess at the structure, which DFT may not use (7 atoms): 7 s on 4 vCPUs (Intel Xeon).", "r²SCAN single point, 11 runs: from 3 s (7 atoms, 288 k-points, light settings) to 22 s (14 atoms, 144 k-points, spin-polarised, light settings) on 4 vCPUs (AMD EPYC), summing to 2.0 min.", "r²SCAN single point, 6 runs (spin-polarised): from 6 s (14 atoms, 144 k-points, light settings) to 52 s (14 atoms, 128 k-points, light settings) on 16 vCPUs (AMD EPYC), summing to 2.6 min.", "r²SCAN relaxation, 2 runs (7 atoms, spin-polarised, 5 steps): 20 s (400 k-points) and 26 s (972 k-points) on 16 vCPUs (AMD EPYC).", "r²SCAN single point with band energies (7 atoms, 972 k-points, bands at 210 k-points, spin-polarised): 10 s on 16 vCPUs (AMD EPYC).", "The learned potential PET-OMat, relaxations of the shaken end members, with the choice of their supercell, 2 runs: 48 s (105 atoms) and 56 s (112 atoms) on 4 vCPUs (Intel Xeon).", "icet and the learned potential PET-OMat, search for a special quasirandom structure, and its relaxation to start DFT from, 2 runs: 49 s (105 atoms) and 71 s (112 atoms) on 4 vCPUs (Intel Xeon).", "r²SCAN+U relaxation, unconverged, 7 runs (spin-polarised, 6 steps): from 65 min (105 atoms, 36 k-points) to 3.3 h (112 atoms, 48 k-points) on 32 vCPUs, summing to 16 h.", "Together these used 706 vCPU-hours.", "Its runs, timed or not, include those on its pure end members."]}}